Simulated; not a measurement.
{"title": "A matched pair for the selective deposition of HfO₂: HfCl₄, with no inhibitor, on W(110) and on SiO₂", "precursor": "HfCl₄ [hafnium tetrachloride]", "series": ["Selective deposition: HfCl₄ [hafnium tetrachloride], with no inhibitor, on two surfaces. The first is each member in turn, and the second is amorphous SiO₂ with 4.1 OH per nm²", "Selective deposition: each precursor, with no inhibitor, on two surfaces. The first is bare W(110), and the second is amorphous SiO₂ with 4.1 OH per nm²"], "method": "Plane-wave PAW DFT, on periodic slabs. Learned potentials quenched any glass and proposed the poses and paths, and r²SCAN+rVV10 refined the lowest, so it gives the structures, bond lengths and charges. The other functionals' energies are single points on those structures, with hybrids only where the slab has a gap. A lower pose or path may exist, and only a few sorts of first reaction were searched.", "known_errors": "Such calculations failed our test of whether they predict a measured selectivity. A kinetic rule, which we fixed beforehand, turned their energies into a call of growth on one surface, on the other, or with no selectivity. It was right for 22 of 50 published cases (44%), where always saying “no selectivity” is right for 25. Of the 25 selective cases it got 6 and had 3 backwards, and it called 9 of the other 25 selective. Where all the functionals agreed it was right for 19 of 38. On 24 further cases it got 11, as does that same guess. This tests the slabs, the energies and that rule together, and says nothing of any one energy's accuracy. The simpler comparisons of rates that are given here weren't tested themselves, and neither they nor the methods' agreement should be read as a forecast of whether or where a film grows. Each surface is one small, ideal patch, which is taken to stay as it is. A rate is that of the most reactive site that was found, however scarce, so a face with few such sites can seem as reactive as one with many. Steps, grain boundaries, dirt, later reactions, the precursor's decomposition in the gas and the growth of nuclei are left out, so a ratio of first steps' rates isn't a film's selectivity. This method's transition states missed our check against measurements: r²SCAN+rVV10 put 18 of 19, mostly of small molecules on silicon and metals, lower against the gas than experiments do, and was off by 0.38 eV on average (76% of their mean size, or 3.7 decades in a rate at 250 °C), and rev-vdW-DF2 by 0.30 eV (59%). A second check judged r²SCAN+rVV10's mean errors by pass marks that we fixed beforehand. Its measurements are mostly of small molecules, and its desorptions mostly of weakly bound ones, near 200 K. The 55 free-energy barriers to desorption from metals were 22% off, mostly too high, which passes, but is no better than guessing one value for all (rev-vdW-DF2 was 30% off, mostly too low, and misses). Without Au and Ag r²SCAN+rVV10's error is 32%, which would miss. The 31 on bare oxides and graphite were 18% off, which passes (rev-vdW-DF2 was 29% off, and misses). The 20 prefactors of desorption were 1.5 decades off, mostly too high, which only just passes, but is no better than guessing one value for all. The 16 free-energy barriers to a first reaction on metals were 26% off, mostly too low, which misses (rev-vdW-DF2 was 26% off, mostly too low, and misses). The 14 free-energy barriers to a layer's decomposition on metals were 51% off, mostly too high, which misses, and is no better than guessing one value for all (rev-vdW-DF2 was 50% off, and misses). The worst was four times too high, in a perfect layer that left its fragments no free site, and 3 more layers gave no value. The 10 chances that a precursor reacts at a collision were 4.2 decades off, too high in 8, which misses, and is no better than guessing one value for all (rev-vdW-DF2 was 4.0 decades off, too high in 8, and misses). About half of those references are our estimates from the dose that saturates a face, whereas the calculation is for its best site. The 12 chances that H₂ or CH₄ reacts at a collision with a metal were 1.6 decades off, too high in 12, which passes (rev-vdW-DF2 was 1.0 decades off, too high in 10, and passes). The 43 full layers' densities were 27% off, which misses. On metals the outcome was right for 42 of 43 molecules that react on heating, and 18 of 27 that leave whole, which misses. Another 5 of its slowest cases hadn't ended. No rate was checked for a precursor of Mo, Ru or Hf, on a native oxide, or for any precursor on a layer. The SiO₂ slab isn't in its lowest form. The values here count from the slab as it was prepared, unless they say otherwise.", "definitions": "Energies are electronic ones, in eV, with no zero-point term. A binding energy, a top and a reaction energy count from the surface and the molecule apart, and are negative where they lie lower. A reaction's top is its highest saddle, or what stands in for one, and its products may lie higher still. Its barrier is that top above the whole molecule's bound state, as it's given. No barrier was searched between that state and the gas or a path's start, so the desorption barrier is taken as the binding's size. A reaction's values are those of the site where its path was followed, and its product may lie lower at another. A table of the fastest reaction's rates takes each method's own fastest at each temperature. A star marks what is bound to the surface, and ·H a molecule or ligand that has taken up a hydrogen.", "rates": {"about": "Rates are by transition-state theory, from each named method's energies on r²SCAN+rVV10's structures, with a value for each temperature. The spread is the range of the methods' logarithms. rev-vdW-DF2 and optB88-vdW are close kin, so their agreement shows little. Gases are ideal, with their translation, rigid rotation, symmetry number and spin. Calculated vibrations are r²SCAN+rVV10's harmonic ones, of the whole molecule and of the surface's light atoms that it engages. A small imaginary one counts as real, and any under 50 cm⁻¹ is raised to that. Every site is taken to cover 0.2 nm², to match the calculated one, to ignore its neighbours and to trap each molecule that strikes it while it's empty. Desorption follows from that by detailed balance. “At once” marks a constant over kT/h, about 10¹³ s⁻¹, where this theory fails and no spread is given. A reaction's rate is how fast an unreacted site is converted for good, if that were its only reaction. A product can fall back until its by-product leaves, or until a further step uses it up, which is assumed to take a second. Only the time that a site spends unreacted is counted, so a rate can exceed that step's. The rate includes the wait for a molecule, so it can't exceed the collisions, and methods that all reach that limit may still differ on the barrier. Tunnelling, other conformers and a weakly bound molecule's free gliding are left out, so the spread isn't the whole error. These are single steps on an ideal face, and not rates of growth.", "celsius": [150, 250, 350], "pressures_Pa": {"precursor": 10}}, "surfaces": {"W(110)": {"is": "bare W(110)", "work_function_eV": {"r²SCAN+rVV10": 4.99}}, "SiO₂": {"is": "amorphous SiO₂ with 4.1 OH per nm²", "note": "This is one patch of 1.5 nm² of one glass, whose sites differ from each other and from other patches'. It has strained small rings, and hollows about 5 Å deep.", "slab's_band_edges_from_the_vacuum_eV": {"r²SCAN+rVV10": {"highest_filled": -8.15, "lowest_empty": -1.93}, "HSE06-D3(BJ)": {"highest_filled": -9.09, "lowest_empty": -1.75}}}}, "precursor_on_the_clean_surfaces": {"W(110)": {"cell": "1.13 nm², 64 atoms before the gas, 3×3 k-points and 510 eV", "whole_molecule": {"held_by": "4 bonds between its Hf and the face's W and 3 bonds between its Cl and the face's W", "shortest_distances_Å": {"its Hf to the face's W": 2.76, "its Cl to the face's W": 2.51}, "its_most_stretched_bond": "Hf–Cl, by 10%", "bader_charge_of_the_bound_molecule_e": -0.65, "binding_energy_eV": {"r²SCAN+rVV10": -3.09, "rev-vdW-DF2": -2.74, "optB88-vdW": -2.7, "spread": "0.39 eV (13%)"}, "vibrations": "calculated", "desorption": {"log10_prefactor_per_second_at_250_C": 17.4, "log10_rate_constant_per_second": {"r²SCAN+rVV10": [-18.1, -11.3, -6.7], "rev-vdW-DF2": [-14.0, -8.0, -3.9], "optB88-vdW": [-13.5, -7.6, -3.6], "spread": [4.6, 3.7, 3.1]}}}, "fastest_reaction_by_r²SCAN+rVV10_at_250_C": {"equation": "HfCl₄ → HfCl₃* + Cl*", "doubts": ["Some of these results are doubtful; see the notes after them."], "sort": "scission of its Hf–Cl bond", "lengths_at_its_top_Å": {"Hf–Cl, parting": 3.27}, "bader_charge_of_the_gas's_atoms_at_its_end_e": -1.16, "barrier_eV": {"r²SCAN+rVV10": 0.07, "rev-vdW-DF2": 0.12, "optB88-vdW": 0.26, "spread": "0.19 eV"}, "top_eV": {"r²SCAN+rVV10": -3.02, "rev-vdW-DF2": -2.62, "optB88-vdW": -2.44, "spread": "0.58 eV (19%)"}, "reaction_energy_eV": {"rev-vdW-DF2": -2.66, "optB88-vdW": -2.48}, "vibrations": "calculated", "log10_prefactor_per_second_at_250_C": 12.2, "notes_on_the_results": {"doubts": ["By r²SCAN+rVV10 at 250 °C its product mostly falls back, so its rate rests on the assumed further step, and would be higher if that is quicker, as when its parts move apart on the metal or one of them desorbs."]}}, "log10_rate_of_the_fastest_reaction_per_site_per_second": {"r²SCAN+rVV10": [-0.8, -0.7, -0.6], "rev-vdW-DF2": [-1.3, -1.1, -1.0], "optB88-vdW": [-3.1, -2.6, -2.2], "spread": [2.3, 1.9, 1.6]}}, "SiO₂": {"cell": "1.45 nm², 101 atoms before the gas, 1×1 k-points and 540 eV", "whole_molecule": {"held_by": "2 bonds between its Hf and the face's O and 2 hydrogen bonds between its Cl and the face's H", "shortest_distances_Å": {"its Hf to the face's O": 2.32, "its Cl to the face's H": 2.36}, "its_most_stretched_bond": "Hf–Cl, by 6%", "bader_charge_of_the_bound_molecule_e": -0.04, "binding_energy_eV": {"r²SCAN+rVV10": -1.32, "rev-vdW-DF2": -1.03, "optB88-vdW": -1.28, "HSE06-D3(BJ)": -1.36, "ωB97M-V": -1.44, "spread": "0.41 eV (31%)"}, "vibrations": "calculated", "desorption": {"log10_prefactor_per_second_at_250_C": 17.4, "log10_rate_constant_per_second": {"r²SCAN+rVV10": [3.0, 5.7, 7.6], "rev-vdW-DF2": [6.4, 8.5, 9.9], "optB88-vdW": [3.5, 6.2, 8.0], "HSE06-D3(BJ)": [2.5, 5.4, 7.3], "ωB97M-V": [1.6, 4.6, 6.7], "spread": [4.8, 3.9, 3.2]}}}, "fastest_reaction_by_r²SCAN+rVV10_at_250_C": {"equation": "O–H* + HfCl₄ → O–HfCl₃* + HCl", "sort": "exchange of its Cl with the face's O–H", "lengths_at_its_top_Å": {"O–H, parting": 1.39, "H–Cl, forming": 1.43, "Hf–O, forming": 2.1}, "barrier_eV": {"r²SCAN+rVV10": 0.59, "rev-vdW-DF2": 0.57, "optB88-vdW": 0.59, "HSE06-D3(BJ)": 0.63, "ωB97M-V": 0.72, "spread": "0.15 eV (25%)"}, "top_eV": {"r²SCAN+rVV10": -0.73, "rev-vdW-DF2": -0.47, "optB88-vdW": -0.69, "HSE06-D3(BJ)": -0.73, "ωB97M-V": -0.72, "spread": "0.26 eV (36%)"}, "reaction_energy_with_the_by_product_in_the_gas_eV": {"r²SCAN+rVV10": -0.56, "rev-vdW-DF2": -0.43, "optB88-vdW": -0.59, "HSE06-D3(BJ)": -0.66, "ωB97M-V": -0.67, "spread": "0.24 eV (43%)"}, "desorption_barrier_of_the_by_product_eV": {"r²SCAN+rVV10": 0.5, "rev-vdW-DF2": 0.4, "optB88-vdW": 0.49, "HSE06-D3(BJ)": 0.43, "ωB97M-V": 0.49, "spread": "0.10 eV (20%)"}, "vibrations": "calculated", "log10_prefactor_per_second_at_250_C": 12.5}, "log10_rate_of_the_fastest_reaction_per_site_per_second": {"r²SCAN+rVV10": [4.2, 4.1, 4.0], "rev-vdW-DF2": [4.1, 3.7, 3.1], "optB88-vdW": [4.2, 4.1, 4.0], "HSE06-D3(BJ)": [4.2, 4.1, 4.0], "ωB97M-V": [4.1, 4.1, 4.0], "spread": [0.1, 0.4, 0.9]}}}, "comparison": {"about": "These are calculated steps on ideal slabs, and no forecast of whether or where a film grows, even where the methods agree. A rule that we built on such steps called 22 of 50 published cases of selective deposition rightly (44%), where always saying “no selectivity” gets 25. What follows comes from the same states as the rates above. The precursor's uptake is how often an empty site gains it for at least a second. Where the bound molecule stays that long, every collision is assumed to count, less any that a calculated saddle before that state turns back. Otherwise it's the collisions times the chance of its likeliest reaction that leaves its central atom there. It has a range where a product can fall back or carry that atom off, or where the whole molecule, if it ignored its neighbours, would fill most sites but leaves within a second, as the further step that uses that state up takes a second or no time. Where r²SCAN+rVV10 has a by-product leave within that second, its calculated exit is the further step, and gives no range.", "log10_of_the_precursor's_uptake_on_W(110)_over_that_on_SiO₂": {"r²SCAN+rVV10": [0.0, 0.0, 0.0], "rev-vdW-DF2": [0.1, 0.4, 1.0], "optB88-vdW": [0.0, 0.0, 0.1], "spread": [0.1, 0.4, 1.0]}, "at_250_C": "By r²SCAN+rVV10, on W(110) the precursor binds by 3.1 eV and stays, and is assumed to be taken up at every collision, which is an upper limit, as any barrier on its way in is left out. On SiO₂ the precursor is taken up by reacting (O–H* + HfCl₄ → O–HfCl₃* + HCl), at about 10^4 s⁻¹. Its calculated uptake is within tenfold on the two by all 3 methods. It's over 1 s⁻¹ on both by all 3 methods."}}